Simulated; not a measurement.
{"fragment": "HCO", "formula": "CHO", "covered_by": "CH2CHCH2*, 2 in the cell, or 1.8 a nm²", "face": "Ir(211)", "about": "Part of a network of reactions for the thermal atomic layer deposition of Ir on itself. The slab was cut from the crystal at rev-vdW-DF2's lattice (a = 3.859 Å), and is 8.5 Å thick, with its lowest 50% of atoms held. It has (111) terraces three atoms wide, between (100) steps. In rev-vdW-DF2's tests of this slab with Cl, CO and an adatom, a finer k-mesh than the energies' moved an energy of adsorption by up to 0.008 eV (0.4%), a wider cell (where the site was the same) by 0.009 eV (0.5%), and more held layers by 0.02 eV (1.2%), where the percentages are of those energies' mean size.", "method": "Plane-wave PAW DFT in our DFT code. rev-vdW-DF2 made the structures and vibrations, from starts that learned potentials proposed, and r²SCAN+rVV10, optB88-vdW and RPBE are single points on those structures. optB88-vdW is close kin to rev-vdW-DF2, so their agreement shows little. RPBE has no dispersion, so it binds large fragments too weakly, to the slab and to each other. A star marks what is adsorbed. Energies are electronic, with no zero-point energy unless they say so. PET-MAD ran with D3 dispersion. The slab is Ir72, with its lowest 36 atoms held, in a cell of 1.09 nm² by 25 Å, with a dipole correction. Its k-mesh is 2×2 shifted for structures and 3×3 shifted for energies, which are extrapolated from a Gaussian smearing of 0.2 eV. Each energy had a search for lower electronic states. rev-vdW-DF2's also tested for a magnet, and the other methods have spin only where it found one. In a bond or a structure the slab's atoms are marked (s) and the layer's (l), and z is from the slab's highest atom under the layer alone. Atoms count as bonded within 1.22 times the sum of their covalent radii plus 0.1 Å, and hollows of different stacking aren't told apart. Wavenumbers are with the slab held still, so by the reduced mass the stretch of a bond to one of its atoms is too low, by up to about half where that atom is much the lighter. The layer is held still too, so the stretch of a heavy atom's bond to one of its light atoms can be several times too low. The layer's copies are spectators, and whatever the equation names is added to them. Every structure has that same count, which stay whole on the slab but are arranged anew, and its energy is taken against the layer alone, as its own search arranged it, which needn't be the lowest way. What is added can squeeze the spectators into the rest of a small cell, which can cost more than on a wide face at this coverage. Only a metal atom that is added, bare or in a complex, may bond to spectators, and not if one of its ligands is their like. Any other bond to one counts as another species, and so as another step. Whether such a layer would form, or last at a process's temperature, isn't tested here.", "the_layer_alone_in_rev-vdW-DF2": {"copies_by_their_bonds": {"C to 1 Ir (×2); C to 2 Ir": 2}}, "known_errors": ["Against 9 binding energies of H, O and small molecules on Ru, Rh and Ir, derived from measurements, the mean absolute error was 0.33 eV (29% of the mean size) in rev-vdW-DF2, 0.49 (43%) in r²SCAN+rVV10, 0.33 (29%) in optB88-vdW and 0.29 (25%) in RPBE. In rev-vdW-DF2, all of them were too strong. RPBE's error is mostly that of NH₃ and two alkanes, which it binds too weakly or not at all. In rev-vdW-DF2, 7 differences between them of over 0.2 eV (0.61 on average) were 25% off, and 100% had the right sign. So rev-vdW-DF2 missed our pass mark (0.2 eV and 25%, with differences under 50% off and 85% right in sign). Trends between faces are barely tested. No measured case had a halogen, a precursor or a large ligand, or was on Mo or a compound.", "That check is of clean faces. Among spectators only two values were checked, water's binding among O on Ru and CO's barrier to burning among O on Rh (with 0.44 of a layer, against the measured 0.5), and the mean absolute error was 0.18 eV (20% of the mean size) in rev-vdW-DF2, 0.33 (37%) in r²SCAN+rVV10, 0.18 (21%) in optB88-vdW and 0.27 (30%) in RPBE. These are too few for a pass.", "A lower arrangement may exist. A fragment that is no step's reactant has seldom had such a start.", "Of 161 random states and tops on covered faces, a search twice as long from another seed found one lower by over 0.1 eV for 29 (18%), by 1.12 eV at most, and only a higher one for 25. It found one for 1 of the 2 that had none.", "In 14 random cases with no spin in the narrower cells, VASP's r²SCAN+rVV10 gave the saddles' heights over their two ends within 0.008 eV of this program's on average (1.0% of their mean size), and 0.04 eV at worst."], "search": "The learned potential PET-MAD relaxed 68 starts, and then 32 changes to the lowest. Some were set aside, as it broke up (5 starts); it bonded to a spectator (2 starts); a spectator broke up (2 starts). Another learned potential relaxed the lowest again. DFT relaxed 5 of the proposed structures.", "reaction": "CH4(g) + H2O(g) → HCO* + 2.5 H2(g)", "its_energy_eV": {"covered": {"rev-vdW-DF2": 0.7, "r²SCAN+rVV10": 0.78, "optB88-vdW": 0.64, "RPBE": 1.34, "range": "0.70 eV, 81% of their mean size (0.14 eV without RPBE)", "signs": "agree"}, "clean": {"rev-vdW-DF2": 0.65, "r²SCAN+rVV10": 0.71, "optB88-vdW": 0.6, "RPBE": 1.18}}, "rise_from_the_clean_face_eV": {"rev-vdW-DF2": 0.05, "r²SCAN+rVV10": 0.08, "optB88-vdW": 0.04, "RPBE": 0.16, "range": "0.12 eV, of values near zero (0.04 eV without RPBE)", "signs": "agree"}, "in_rev-vdW-DF2": {"bonded": "C to 1 Ir; O to 1 Ir", "bonded_on_the_clean_face": "C to 1 Ir; O to 1 Ir", "bonds_to_the_slab_Å": {"C1–Ir(s)": [1.94], "O3–Ir(s)": [2.11]}, "own_bonds_Å": {"C1–H2": 1.11, "C1–O3": 1.28}, "bader_charge_e": -0.38, "bader_charges_e": {"C1": 0.6, "H2": 0.05, "O3": -1.04}, "work_function_eV": {"the_layer_alone": 4.35, "with_it": 4.47}, "wavenumbers_cm-1": "78 234 263 404 617 756 1234 1316 2847", "to_the_nearest_spectators_Å": ["H2–H(l) 2.12", "O3–H(l) 2.40"], "structure_Å": "C1 0.00 0.00 1.79; H2 0.59 -0.21 2.70; O3 -1.00 0.78 1.96; Ir(s) 0.42 -0.66 0.01; Ir(s) -1.66 1.05 -0.03; H(l) 2.27 -1.50 2.54; H(l) -2.87 2.17 2.55"}, "run_times": ["a search for a fragment's layers with the learned potential PET-MAD (136 atoms): 4,141 s on 16 vCPUs (AMD EPYC).", "anneals by molecular dynamics, and relaxations with a learned potential, and not DFT (88 atoms): 62 s on one shared H100.", "relaxations with a learned potential, and not DFT, 2 runs (88 to 91 atoms): 2 s each on one shared H100.", "rev-vdW-DF2 relaxation of a slab in our DFT code, 9 runs (88 to 91 atoms): 125 to 315 s each on 16 vCPUs (AMD EPYC, Intel Xeon).", "rev-vdW-DF2 single point on a slab in our DFT code, with a search for lower electronic states, 4 runs (88 to 91 atoms): 65 to 674 s each on 16 vCPUs (AMD EPYC, Intel Xeon).", "a search for a fragment's poses with the learned potential PET-MAD (75 atoms): 205 s on 16 vCPUs (Intel Xeon).", "a search for a fragment's poses among spectators with the learned potential PET-MAD (91 atoms): 370 s on 16 vCPUs (AMD EPYC).", "r²SCAN+rVV10 single point on a slab in our DFT code, with a search for lower electronic states, 2 runs (88 to 91 atoms): 243 to 250 s each on 16 vCPUs (AMD EPYC).", "optB88-vdW single point on a slab in our DFT code, with a search for lower electronic states, 2 runs (88 to 91 atoms): 79 to 123 s each on 16 vCPUs (AMD EPYC, Intel Xeon).", "RPBE single point on a slab in our DFT code, with a search for lower electronic states, 2 runs (88 to 91 atoms): 40 to 45 s each on 16 vCPUs (AMD EPYC).", "rev-vdW-DF2 force constants of an adsorbate by finite differences in our DFT code (91 atoms): 489 s on 16 vCPUs (Intel Xeon)."]}